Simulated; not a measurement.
{"formula": "NdSe2", "space_group": "P2_1/c", "property": "Bader charges", "method": {"name": "r²SCAN+rVV10, with Bader's analysis of the density", "program": "our DFT code", "known_error": "In our tests on ten compounds of lanthanides with 4f in the core, our DFT code's charge on the lanthanide was 0.03 to 0.08 e higher than VASP's, and no other element's differed by more."}, "notes": ["Sites are numbered by element in the order of the structure's list, and are given only where an element's atoms differ by 0.05 e or more.", "A Bader charge is not an oxidation state: in a salt it's usually smaller, and in an alloy it also counts how the atoms share the space.", "Our own script averages the atoms' charges, and gives any maximum of the density on a bond between two like atoms of a non-metal or metalloid to those atoms.", "The remaining notes are on the crystal's structure and ground state.", "Nd is calculated as trivalent, with its 4f electrons held in the core, so their moment and levels are left out. Its PAW file is pslibrary's, regenerated with an added f projector that was set by agreement with VASP."], "caution": "The crystal's structure or ground state is in some doubt; see the notes after the results.", "values": {"mean_charges_e": {"Nd": 1.87, "Se": -0.93}, "charges_of_unlike_sites_e": {"Se1": -1.24, "Se2": -0.63}, "mean_basin_volumes_Å3": {"Nd": 19.0, "Se": 27.6}}, "structure": {"cell": {"a": 8.479, "b": 4.178, "c": 8.383, "beta": 90.11}, "sites": [["Nd", "4e", 0.2255, 0.2216, 0.3733], ["Se", "4e", 0.1318, 0.7434, 0.1252], ["Se", "4e", 0.498, 0.6826, 0.3822]], "relaxed_in": "r²SCAN+rVV10", "starting_structure": "a calculated one from the Materials Project"}, "ground_state": {"method": "r²SCAN+rVV10", "program": "our DFT code", "energy_above_hull_meV_per_atom": 0, "magnetic_order_without_4f_moments": "none"}, "notes_on_the_results": {"notes": ["The remaining notes are on the crystal's structure and ground state.", "Learned potentials relaxed some other structures of this formula and put them higher, and DFT didn't calculate them, so one may still be lower.", "In r²SCAN+rVV10, a gap as narrow as this crystal's is often half the real one, or less."]}, "run_times": {"this_property": ["Our DFT code, r²SCAN+rVV10 single point with Bader charges (12 atoms, 150 k-points): 14 s on 16 vCPUs (AMD EPYC)."]}}